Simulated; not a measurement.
{"formula": "Y3Sc2Rh3", "space_group": "Cmcm", "property": "plasma frequency and Fermi velocity", "method": {"name": "r²SCAN", "program": "The DFT code and BoltzTraP2 26.3.1", "known_error": "In our tests on 28 metals, its plasma frequencies missed the measured ones by 13% in the median and were mostly too high, most of all in the magnets Fe and FeSn, at 1.7 and 2.6 times the measured."}, "notes": ["BoltzTraP2 interpolated the bands from 714 irreducible k-points. The sums over the Fermi surface are at 300 K, without spin–orbit coupling. The plasma frequency is Drude's, unscreened. All electrons are taken to have one mean free path λ, which isn't calculated. Correlations that make electrons heavier are left out."], "values": {"plasma_frequency_eV": 2.13, "rms_fermi_velocity_1e5_m_per_s": 2.43, "resistivity_times_mean_free_path_1e-16_ohm_m2": 29.8, "lowest_plasma_frequency_eV": 1.62, "highest_plasma_frequency_eV": 2.37, "resistivity_times_mean_free_path_along_best_axis_1e-16_ohm_m2": 25.1, "resistivity_times_mean_free_path_along_worst_axis_1e-16_ohm_m2": 46.1}, "structure": {"cell": {"a": 4.04, "b": 12.151, "c": 14.422}, "sites": [["Y", "4c", 0, 0.1679, 0.25], ["Y", "8f", 0, 0.4494, 0.121], ["Sc", "8f", 0, 0.2676, 0.5799], ["Rh", "4c", 0, 0.841, 0.25], ["Rh", "8f", 0, 0.1024, 0.0447]], "relaxed_in": "r²SCAN", "starting_structure": "a calculated one from the Alexandria database"}, "ground_state": {"method": "r²SCAN", "program": "dft", "energy_above_hull_meV_per_atom": 29, "magnetic_order": "none"}, "notes_on_the_results": {"notes": ["The plasma frequency is 2.37 eV along a, 2.33 along c and 1.62 along b, with a root mean square of 2.13. On their own k-mesh, these sums have 0.65 states per eV and atom at the Fermi level.", "The resistivity times λ is 25.1 × 10⁻¹⁶ Ω m² along c, 25.5 along a and 46.1 along b, with a harmonic mean of 29.8."]}, "run_times": {"this_property": ["r²SCAN single point with band energies, 7 runs (16 atoms, 180 k-points): from 14 s (bands at 54 k-points) to 71 s (bands at 714 k-points) on 16 vCPUs (AMD EPYC), summing to 4.3 min.", "BoltzTraP2, band interpolation and Boltzmann transport, 4 runs (16 atoms): from 2 s (10 bands, 54 irreducible k-points) to 4 s (11 bands, 714 irreducible k-points) on 4 vCPUs (Intel Xeon), summing to 11 s.", "Together these used 70 vCPU-minutes."]}}